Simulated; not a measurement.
{"formula": "FeBO3", "space_group": "R-3c", "property": "relaxed structure and ground state", "method": {"name": "r²SCAN+D4", "program": "dft", "in_general": "The crystal is relaxed with density functional theory in a plane-wave PAW code, using r²SCAN+D4, with spin. That is r²SCAN, a meta-GGA functional, with the D4 correction for dispersion forces. DFT starts from a learned potential's guess (PET-MAD or PET-OMat) where that lies near the starting structure, and from the starting structure too where the guess goes far. A few collinear magnetic orders are tried wherever a moment survives, and the relaxation keeps the starting symmetry unless such an order lowers it. All this is at 0 K, for perfectly ordered crystals, without zero-point energy, spin–orbit coupling or a Hubbard U. D4 adds an attraction between pairs of atoms, whose strength goes by their elements, their numbers of neighbours and their estimated charges, and a term for triples. For many elements the pairs' strength can change abruptly with the number of neighbours, which put steps of up to 40 meV per atom in the energies of their measured crystals as we scaled the cells. Such steps turned up with Be, Na, Mg, K, Ca, Cr, Mn, Fe, Co, Ni, Rb, Sr, Tc, Ru, Pd, In, Sn, Cs, Ba, Eu, Re, Os, Tl and Pb, though seldom with some of them. Smaller ones, of up to about 7 meV per atom, also turned up with some of the other elements, most often Mo and W."}, "notes": ["The dispersion term of r²SCAN+D4 can change abruptly with an atom's number of neighbours. As we scaled measured crystals' cells, this put steps of up to 39 meV per atom in the energies of some with Fe. We didn't check this crystal or its elements' references for such a step. One could make its cell and energy wrong."], "values": {"volume_Å3_per_atom": 8.88, "density_g_per_cm3": 4.29, "formation_energy_eV_per_atom": -2.16, "band_gap_eV": 1.78, "least_direct_gap_eV": 1.78, "magnetic_order": "antiferromagnetic", "net_spin_moment_μB_per_formula_unit": 0.0, "largest_atomic_spin_moment_μB": 3.93}, "structure": {"cell": {"a": 4.618, "c": 14.43}, "sites": [["Fe", "6b", 0, 0, 0], ["B", "6a", 0, 0, 0.25], ["O", "18e", 0.2981, 0, 0.25]], "relaxed_in": "r²SCAN+D4", "starting_structure": "a measured one from the Crystallography Open Database", "before_relaxation": {"space_group": "R-3c", "cell": {"a": 4.626, "c": 14.493}, "sites": [["Fe", "6b", 0, 0, 0], ["B", "6a", 0, 0, 0.25], ["O", "18e", 0.2981, 0, 0.25]]}}, "measured": ["Measured at an unlisted temperature: a = 4.626 Å and c = 14.493 Å (Diehl, Solid State Communications, 1975; COD 1511131). The relaxed volume is 0.8% smaller. In the measured cell, the relaxed fractional coordinates put every atom within 0.01 Å of its measured place."], "notes_on_the_results": {"notes": ["Relaxed FeBO₃: space group R-3c, 10 atoms in the primitive cell, 8.88 Å³ per atom, 4.29 g/cm³", "Neighbours: Fe has 6 O at 2.02 Å [FeO₆ octahedron]. B has 3 O at 1.38 Å. O has 1 B at 1.38 Å and 2 Fe at 2.02 Å. The shortest Fe–Fe distance is 3.59 Å.", "Formation energy: −2.160 eV per atom, from ferromagnetic bcc Fe (space group Im-3m), α-rhombohedral B (space group R-3m) and O₂ molecules.", "Magnetism: antiferromagnetic, with no net moment. Spins are opposed in all of the Fe–Fe pairs at 3.59 Å and in none at 4.62 Å. The spins form alternating (001) layers, 2.4 Å apart. The moments within atomic spheres, whose radii are about 0.4 of each atom's shortest bond and so grow with it, are Fe ±3.93 μB.", "This is the lowest state found from seven collinear starts. On the structure relaxed from parallel spins, rougher runs with fewer k-points give the states these energies in meV per Fe, by the share of Fe–Fe pairs that are opposed: this order (all at 3.60 Å and none at 4.64 Å), −164; 2/3 at 3.60 Å and 2/3 at 4.64 Å, −110; half at 3.60 Å and 2/3 at 4.64 Å, −93; half at 3.60 Å and none at 4.64 Å, −88; parallel, 0. With each relaxed and with the full k-points, this state lies 168 meV per Fe below parallel spins. The list leaves out further states, from −70 up.", "Band gap (r²SCAN+D4): 1.78 eV, direct, at the zone-boundary point k = (0.5, 0, 0.5). Here k is in the reciprocal axes of the conventional cell."]}, "run_times": {"this_calculation": ["r²SCAN+D4 single point, 9 runs: from 5 s (10 atoms, 162 k-points, light settings) to 18 s (10 atoms, 162 k-points, spin-polarised, light settings) on 4 vCPUs, summing to 90 s.", "r²SCAN+D4 single point, 3 runs (20 atoms, 100 k-points, spin-polarised, light settings): 5 to 11 s each on 16 vCPUs (AMD EPYC), summing to 23 s.", "r²SCAN+D4 relaxation (10 atoms, 200 k-points, spin-polarised, 6 steps): 9 s on 16 vCPUs (AMD EPYC).", "r²SCAN+D4 relaxation (10 atoms, 100 k-points, spin-polarised, 6 steps): 10 s on 4 vCPUs (Intel Xeon).", "r²SCAN+D4 single point with band energies, 2 runs (10 atoms, 448 k-points, spin-polarised): 5 s (bands at 48 k-points) and 8 s (bands at 139 k-points) on 16 vCPUs.", "Together these used 19 vCPU-minutes."]}}